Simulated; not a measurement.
{"formula": "Sr2PdCu4Sb3", "space_group": "P-4m2", "property": "Bader charges", "method": {"name": "r²SCAN, with Bader's analysis of the density", "program": "our DFT code", "known_error": "In our tests on over 100 crystals, our DFT code's and VASP's mean charges of an element differed by 0.01 e in the median, and by about 0.3 e at most, in perchlorates, where our DFT code's match a calculation with all the electrons."}, "notes": ["Sites are numbered by element in the order of the structure's list, and are given only where an element's atoms differ by 0.05 e or more.", "A Bader charge is not an oxidation state: in a salt it's usually smaller, and in an alloy it also counts how the atoms share the space.", "Our own script averages the atoms' charges, and gives any maximum of the density on a bond between two like atoms of a non-metal or metalloid to those atoms.", "Electrons between the atoms, as in an electride, count as an atom's unless the density has a maximum there.", "The values leave out spin–orbit coupling."], "values": {"mean_charges_e": {"Sr": 1.41, "Pd": -0.56, "Cu": -0.11, "Sb": -0.61}, "charges_of_unlike_sites_e": {"Cu1": -0.06, "Cu2": -0.05, "Cu3": -0.16, "Sb1": -0.38, "Sb2": -0.72}, "mean_basin_volumes_Å3": {"Sr": 18.8, "Pd": 22.1, "Cu": 16.1, "Sb": 28.7}}, "structure": {"cell": {"a": 4.428, "c": 10.719}, "sites": [["Sr", "2g", 0, 0.5, 0.2471], ["Pd", "1a", 0, 0, 0], ["Cu", "1c", 0.5, 0.5, 0.5], ["Cu", "1d", 0, 0, 0.5], ["Cu", "2g", 0, 0.5, 0.8734], ["Sb", "1b", 0.5, 0.5, 0], ["Sb", "2g", 0, 0.5, 0.634]], "relaxed_in": "r²SCAN", "starting_structure": "a calculated one from the Alexandria database"}, "ground_state": {"method": "r²SCAN", "program": "our DFT code", "energy_above_hull_meV_per_atom": 65, "magnetic_order": "none"}, "run_times": {"this_property": ["Our DFT code, r²SCAN single point with Bader charges (10 atoms, 432 k-points): 2.0 min on 4 vCPUs (Intel Xeon)."]}}